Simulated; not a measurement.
{"series": "On bare rutile SnO₂(110), one Sn atom takes one HCOO after another", "what_changes": "their number", "about": "These values are gathered from the members' own records, and the series may have further members that aren't given here. A pair of members is compared in the methods that have both. The methods disagree on it if two put it in opposite orders, each by more than any stated margin, and it's otherwise too close to tell if one is within that margin. Signs are counted likewise. A percentage is null where the mean size is within the margin. Agreement between methods doesn't show that they're right.", "quantities": [{"quantity": "the energy to take up the last ligand from its acid, in eV", "methods_and_checks": ["A model of a step in thermal atomic layer etching. Materials and reagents are varied systematically, so this pair needn't be a known or workable etch. Each value is the energy of its equation's right side less the left, so a large positive one is a very unfavourable step. What isn't in square brackets is a gas. Each gas is the one written molecule, though some would condense or form dimers, as those of Al and Ga do strongly. Plane-wave PAW DFT, with no zero-point terms. Learned potentials proposed the structures, r²SCAN+rVV10 converged them, and any other method is a single point on those. RPBE has no dispersion term, so can put a state that dispersion binds, as it does a large adsorbed molecule, far too high. This sort missed our check against whether acetylacetone etches oxide powders continuously, a little or not at all, which tests only an order. Over 9 cases, the energy of an atom's whole removal from one flat face in r²SCAN+rVV10 put 7 of 20 like pairs (35%) in the measured order, where the mark was 75% and chance gives 50%. So these energies alone don't tell which oxides an acid etches. No other acid was tested. Split afterwards, 4 of 6 pairs of one valence were right, but only 3 of the other 14. The likely reason is that these energies lack the entropy of the gas that is used up, and so favour a metal that takes more ligands. With two or more ligands on the atom, one search alone can miss a far lower form. "], "members": [{"member": "1", "note": "[surface] + HCOOH → [Sn with 1 HCOO, 1 H]. Its own record lists a doubt.", "r²SCAN+rVV10": -3.09, "HSE06-D3(BJ)": -2.96, "rev-vdW-DF2": -2.56, "RPBE": -1.67, "ωB97M-V": -3.19}, {"member": "4", "note": "[Sn with 3 HCOO, 3 H] + HCOOH → [Sn with 4 HCOO, 4 H]. With 3 HCOO, 1 proton lies under the surface, and no way there was calculated. So that state's energy isn't that of binding on top. With 3 HCOO, 1 of the surface's own O has changed site. That state's energy includes this, on which the methods can differ much. With 4 HCOO, the Sn atom has moved 5.4 Å from its site, and is already partly removed. By a learned potential, the surface with 3 HCOO on its Sn atom and 3 H on its O atoms is metastable by about 3.8 eV. Its own record lists a doubt.", "r²SCAN+rVV10": -0.22, "HSE06-D3(BJ)": -0.13, "rev-vdW-DF2": -0.1, "RPBE": -0.1, "ωB97M-V": -0.19}], "agreement": {"margin": 0.03, "all methods but RPBE": {"on_each_member's_sign": {"agree": 2, "disagree": 0}, "on_each_pair's_order": {"agree": 1, "disagree": 0}}, "all methods": {"on_each_member's_sign": {"agree": 2, "disagree": 0}, "on_each_pair's_order": {"agree": 1, "disagree": 0}}, "HSE06-D3(BJ) against r²SCAN+rVV10": {"on_each_member's_sign": {"agree": 2, "disagree": 0}, "on_each_pair's_order": {"agree": 1, "disagree": 0}, "mean_difference": 0.11, "mean_absolute_difference_as_percent_of_the_mean_size": 6.6, "mean_absolute_difference_in_changes_between_members_as_percent_of_their_mean_size": 1.4}, "rev-vdW-DF2 against r²SCAN+rVV10": {"on_each_member's_sign": {"agree": 2, "disagree": 0}, "on_each_pair's_order": {"agree": 1, "disagree": 0}, "mean_difference": 0.325, "mean_absolute_difference_as_percent_of_the_mean_size": 19.6, "mean_absolute_difference_in_changes_between_members_as_percent_of_their_mean_size": 14.3}, "ωB97M-V against r²SCAN+rVV10": {"on_each_member's_sign": {"agree": 2, "disagree": 0}, "on_each_pair's_order": {"agree": 1, "disagree": 0}, "mean_difference": -0.035, "mean_absolute_difference_as_percent_of_the_mean_size": 3.9, "mean_absolute_difference_in_changes_between_members_as_percent_of_their_mean_size": 4.5}, "RPBE against r²SCAN+rVV10": {"on_each_member's_sign": {"agree": 2, "disagree": 0}, "on_each_pair's_order": {"agree": 1, "disagree": 0}, "mean_difference": 0.77, "mean_absolute_difference_as_percent_of_the_mean_size": 46.5, "mean_absolute_difference_in_changes_between_members_as_percent_of_their_mean_size": 45.3}}}]}